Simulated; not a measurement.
{"title": "The residual resistivity of LiAl (B32) with a long-range order of 0.75", "composition, at.%": {"Li": 50.0, "Al": 50.0}, "the perfect crystal": "LiAl (B32), Fd-3m (227)", "series": ["The residual resistivity of LiAl (B32) as it loses its order", "The residual resistivity of aluminides with a long-range order of about 0.75"], "method": "The Kubo–Greenwood formula, summed by our own script on the levels and velocities of plane-wave PAW DFT in VASP 6.6.1, in r²SCAN, PBEsol and LDA, all on structures that PBEsol relaxed at 400 eV on 2×2×2 k-points. Each method has one self-consistent run on each cell, on 8 other inequivalent k-points, at 400 eV, with a Gaussian smearing of 0.1 eV and the PBE PAW datasets Li and Al. The runs have no spin, and no moments were tried. A periodic cell conducts perfectly by itself, so each one's conductivity, as a mean over directions, was summed with an added scattering rate η of 0.1 to 0.5 eV (a Lorentzian's half width), and fitted to 1/(ρ + aη) + cη. The result is the cells' mean ρ, and the extrapolation is our own. The atoms are at rest, so it leaves out phonons, as well as grain boundaries, surfaces, spin–orbit coupling and localisation beyond the cell.", "structures found by": "Three supercells of different shapes each had 96 Li and 96 Al sites. In each, 12 random atoms of each element swapped places. The long-range order is 1 less the shares of each element's sites that hold the other, so that 0 is random. Each cell was shaken and relaxed on the learned potential PET-MAD, and PBEsol then relaxed its atoms and its cell. The disorder is frozen in, and wasn't annealed. We didn't calculate whether the crystal would hold so much, or would hold it in this form, so a real film may instead have other defects, clusters or a second phase.", "our tests": "We compared about 680 of our results with about 3 defects for each 100 sites, in PBEsol, with the dilute limit by another method and program, which they needn't match exactly. In hosts with ample carriers, about 530 defects with no spin gave a median of 0.99 times that limit, with four fifths between 0.78 and 1.22 times, and all between 0.3 and 2.5. Another 70 weak scatterers, whose limit is under 5 µΩ·cm, gave 0.8 to 2.3 times, and 34 that were run with spin 0.2 to 1.9. In semimetals and other hosts with few carriers, 46 gave 0.1 to 3.3 times. That leaves out the cases that we call unresolved and ten whose guests lay in another place, and no larger amount was compared. The functionals share these errors, so their spread is no bound on them.", "lab check": "This method narrowly passed its lab check on crystals. r²SCAN (or PBEsol, for three with moments) was off by a factor of 1.32 on average, where our limit for passing is 1.35, against the measured residual resistivities of 21 crystals with 2 to 26% of vacancies or solutes. It gave 0.6 to 1.3 times the measured value, but 3.5 times for one nitride whose perfect crystal is unstable. It put in the right order all ten pairs that differ only in amount, and whose measured values differ by over 20%. None had interstitials or exchanged atoms, and none was of NiAl, TiN, Ru, Mo, Rh or Ir.", "results": {"r²SCAN": {"the residual resistivity, in µΩ·cm": 103, "the same from each cell alone, µΩ·cm": [97.5, 114, 98.4], "the same from η of 0.2 to 0.6 eV, µΩ·cm": 109, "the same for the perfect crystal, which should give zero, µΩ·cm": 5.0, "states at the Fermi level, per eV and atom": 0.22, "the perfect crystal's states there": 0.18, "energy over the perfect crystal, eV per atom": 0.06}, "PBEsol": {"the residual resistivity, in µΩ·cm": 92.3, "the same from each cell alone, µΩ·cm": [83.1, 104, 89.9], "the same from η of 0.2 to 0.6 eV, µΩ·cm": 98.0, "the same for the perfect crystal, which should give zero, µΩ·cm": 4.2, "states at the Fermi level, per eV and atom": 0.24, "the perfect crystal's states there": 0.22, "energy over the perfect crystal, eV per atom": 0.046}, "LDA": {"the residual resistivity, in µΩ·cm": 91.1, "the same from each cell alone, µΩ·cm": [81.4, 102, 89.4], "the same from η of 0.2 to 0.6 eV, µΩ·cm": 96.8, "the same for the perfect crystal, which should give zero, µΩ·cm": 4.2, "states at the Fermi level, per eV and atom": 0.24, "the perfect crystal's states there": 0.22, "energy over the perfect crystal, eV per atom": 0.048}}, "the methods' range, as % of their mean": 12, "each element's rough share of the states at the Fermi level within the atoms' spheres, in r²SCAN, %": {"Li": 31, "Al": 69}, "the relaxed cells, in PBEsol": {"density, g/cm³": 1.75, "the perfect crystal's density, g/cm³": 1.77, "swelling over the perfect crystal with as many sites, % by volume (unsure by 0.5 points or more)": 1.0, "the largest principal strain of any cell against the perfect crystal, at equal volumes, % (unsure by up to 2 points)": 0.5, "rms move of the atoms from their sites, Å": 0.11, "shortest and typical distance from an atom of the first element to the nearest of the second, Å": {"Al–Al": [2.64, 2.73], "Al–Li": [2.53, 2.73], "Li–Li": [2.62, 2.71]}}, "the first cell": {"vectors, Å": [[9.487, 9.521, 0.004], [-9.499, 9.531, -6.352], [-6.35, 6.377, 12.765]], "atoms, Å": [["Li", -4.73, 14.29, -1.51], ["Li", -6.28, 12.74, -3.18], ["Li", -7.81, 11.18, -4.81], ["Li", -1.55, 17.56, -1.7], ["Li", -3.08, 15.77, -3.28], ["Li", -7.77, 11.13, -1.57], ["Li", 1.57, 11.13, 1.61], ["Li", -0.03, 9.58, 0.07], ["Li", 3.09, 12.76, 0.0], ["Li", -1.55, 7.94, 1.63], ["Li", -3.19, 6.43, 0.04], ["Li", 1.65, 7.92, 4.79], ["Li", 0.0, 6.33, 3.23], ["Li", 3.13, 9.49, 3.17], ["Li", -1.5, 4.64, 4.87], ["Li", -3.12, 3.23, 3.18], ["Li", -6.31, 15.87, 0.02], ["Li", -1.68, 20.6, 1.57], ["Li", -3.24, 19.09, -0.03], ["Li", -7.9, 14.32, 1.64], ["Li", -1.61, 14.32, 1.58], ["Li", -3.11, 12.61, 0.07], ["Li", 1.52, 17.49, 1.65], ["Li", -0.06, 15.93, -0.01], ["Li", -4.77, 11.11, 1.67], ["Li", -6.33, 9.44, 0.07], ["Li", -1.58, 11.12, 4.78], ["Li", -3.19, 9.5, 3.17], ["Li", -4.76, 7.9, 1.67], ["Li", 1.5, 14.29, 4.75], ["Li", -0.06, 12.68, 3.14], ["Li", -1.59, 11.09, 1.65], ["Li", -4.74, 7.95, 4.88], ["Li", -6.39, 6.47, 3.24], ["Li", 1.63, 11.01, 7.9], ["Li", -0.01, 9.47, 6.38], ["Li", 3.12, 12.73, 6.4], ["Li", -1.62, 7.89, 7.96], ["Li", -3.2, 6.28, 6.36], ["Li", -7.82, 17.43, 4.74], ["Li", -9.51, 15.82, 3.25], ["Li", -4.8, 20.68, 4.86], ["Li", -6.36, 19.13, 3.26], ["Li", -11.09, 14.32, 4.89], ["Li", -4.74, 14.28, 4.84], ["Li", -6.35, 12.73, 3.25], ["Li", -7.85, 11.07, 1.7], ["Li", -1.6, 17.5, 4.83], ["Li", -3.14, 15.82, 3.27], ["Li", -8.02, 11.2, 4.78], ["Li", -9.53, 9.59, 3.2], ["Li", -1.59, 14.35, 7.99], ["Li", -3.2, 12.7, 6.44], ["Li", -7.87, 7.99, 8.02], ["Li", 0.01, 15.94, 6.43], ["Li", -4.73, 11.15, 8.07], ["Li", -1.6, 11.22, 11.16], ["Li", -3.12, 9.57, 9.56], ["Li", 1.55, 14.39, 11.23], ["Li", -1.58, 11.12, 8.04], ["Li", -4.74, 7.93, 11.04], ["Li", 3.11, 15.91, 9.58], ["Li", 1.61, 14.32, 8.06], ["Li", 0.03, 12.69, 6.45], ["Li", -11.23, 17.34, 4.67], ["Li", 1.5, 17.41, -4.77], ["Li", -6.47, 22.19, 6.47], ["Li", -4.77, 11.09, -4.7], ["Li", -12.73, 15.93, 6.44], ["Li", -4.8, 17.52, 7.98], ["Li", -6.38, 15.87, 6.39], ["Li", -7.95, 14.28, 4.82], ["Li", -11.12, 11.17, 8.0], ["Li", -3.2, 19.08, 6.38], ["Li", -7.94, 14.34, 8.02], ["Li", -9.47, 12.73, 6.46], ["Li", 1.6, 7.95, -1.55], ["Li", -6.39, 12.78, 9.62], ["Li", -7.95, 11.17, 7.99], ["Li", 4.72, 11.15, -1.58], ["Li", -3.2, 15.91, 9.59], ["Li", -1.57, 4.73, -1.52], ["Li", -9.58, 9.62, 9.59], ["Li", 4.76, 7.97, 1.61], ["Li", 3.21, 6.36, 0.01], ["Li", -6.32, 9.56, 9.61], ["Li", 7.82, 11.17, 1.57], ["Li", 6.28, 9.58, 0.01], ["Li", 1.63, 4.77, 1.57], ["Li", -1.56, 11.09, -1.57], ["Li", -3.16, 9.56, -3.14], ["Li", 1.51, 14.33, -1.62], ["Li", -0.06, 12.72, -3.21], ["Li", -4.76, 7.96, -1.59], ["Li", -6.36, 6.39, -3.16], ["Li", -6.33, 19.04, 6.38], ["Al", 0.02, 0.13, 0.02], ["Al", -4.66, 14.2, -4.86], ["Al", -3.17, 9.53, 12.67], ["Al", -9.37, 9.74, -3.27], ["Al", -1.56, 17.6, -4.72], ["Al", 6.35, 6.45, 0.03], ["Al", -1.6, 7.99, -1.56], ["Al", -3.16, 6.35, -3.14], ["Al", -4.82, 4.88, 1.65], ["Al", 1.56, 11.14, -1.58], ["Al", -6.34, 15.91, 9.58], ["Al", -4.79, 4.82, -1.56], ["Al", 3.15, 12.73, -3.18], ["Al", -1.53, 4.74, 1.56], ["Al", 6.24, 12.77, 0.05], ["Al", 4.63, 11.19, 4.73], ["Al", 1.58, 7.92, 1.6], ["Al", 0.01, 6.36, -0.01], ["Al", 4.68, 11.17, 1.63], ["Al", 3.15, 9.55, 0.02], ["Al", -4.72, 17.45, 1.7], ["Al", -7.91, 14.27, -1.58], ["Al", -9.46, 12.66, -3.19], ["Al", -4.74, 17.42, -1.64], ["Al", -6.28, 15.83, -3.21], ["Al", -9.32, 12.52, 0.13], ["Al", -11.08, 11.17, -1.55], ["Al", 6.25, 9.61, 3.22], ["Al", -4.81, 11.07, -1.52], ["Al", -6.39, 9.49, -3.18], ["Al", -1.59, 14.26, -1.52], ["Al", -3.19, 12.68, -3.08], ["Al", 1.47, 17.48, -1.63], ["Al", -0.16, 15.76, -3.29], ["Al", 3.09, 15.92, 0.01], ["Al", -3.18, 9.53, 0.03], ["Al", 1.52, 14.35, 1.59], ["Al", -0.02, 12.7, 0.04], ["Al", -1.58, 7.95, 4.8], ["Al", -3.11, 6.32, 3.24], ["Al", 4.59, 14.23, 8.02], ["Al", 1.61, 11.1, 4.83], ["Al", 0.05, 9.51, 3.24], ["Al", 4.69, 14.29, 4.73], ["Al", 3.07, 12.76, 3.17], ["Al", -11.01, 14.25, 1.49], ["Al", 6.22, 12.7, 6.38], ["Al", -7.89, 17.47, 1.67], ["Al", -9.45, 15.91, 0.02], ["Al", -12.59, 12.76, 3.21], ["Al", -4.77, 20.69, 1.7], ["Al", -6.24, 19.01, 0.03], ["Al", -9.48, 9.6, 0.0], ["Al", -4.73, 14.28, 1.6], ["Al", -6.36, 12.71, 0.06], ["Al", -1.63, 17.53, 1.62], ["Al", -3.15, 15.93, 0.01], ["Al", -4.7, 11.15, 4.79], ["Al", -6.33, 9.53, 3.33], ["Al", -1.57, 14.28, 4.86], ["Al", -3.14, 12.74, 3.2], ["Al", -6.4, 9.72, 6.41], ["Al", -7.95, 7.99, 4.83], ["Al", -0.06, 15.9, 3.21], ["Al", -4.81, 7.99, 7.89], ["Al", 3.1, 15.83, 6.36], ["Al", 0.07, 12.67, 9.48], ["Al", -3.13, 9.57, 6.4], ["Al", -1.77, 14.0, -5.02], ["Al", -9.72, 18.77, 6.13], ["Al", -3.26, 6.24, 9.47], ["Al", -8.04, 20.62, 4.9], ["Al", -9.52, 19.06, 3.24], ["Al", -4.83, 23.81, 4.83], ["Al", -6.47, 22.19, 3.3], ["Al", -9.56, 12.72, 3.16], ["Al", -4.76, 17.45, 4.76], ["Al", -6.3, 15.84, 3.2], ["Al", -11.08, 11.18, 4.85], ["Al", -3.18, 19.1, 3.27], ["Al", -9.49, 9.56, 6.44], ["Al", -4.77, 14.31, 7.98], ["Al", -6.34, 12.67, 6.42], ["Al", -1.63, 17.51, 8.0], ["Al", -3.19, 15.92, 6.4], ["Al", -4.74, 11.18, 11.15], ["Al", -1.58, 14.34, 11.14], ["Al", -3.14, 12.78, 9.58], ["Al", 0.14, 3.1, -0.02], ["Al", -7.96, 8.03, 11.17], ["Al", -0.02, 15.93, 9.58], ["Al", -11.08, 14.35, 8.01], ["Al", -12.69, 12.75, 6.45], ["Al", -7.97, 17.52, 7.99], ["Al", -9.51, 15.96, 6.4], ["Al", -4.76, 20.66, 8.0]]}, "run_times": ["relaxations with the learned potential PET-MAD, and not DFT, 4 runs (192 atoms): 37 to 47 s each on 4 vCPUs (AMD EPYC).", "PBEsol relaxation, in VASP, 4 runs (192 atoms): 100 to 378 s each on 32 vCPUs (AMD EPYC).", "r²SCAN single point with optical matrix elements, in VASP, 6 runs (192 atoms): 623 to 1,113 s each on 32 vCPUs (AMD EPYC, Intel Xeon).", "PBEsol single point with optical matrix elements, in VASP, 6 runs (192 atoms): 244 to 570 s each on 32 vCPUs (AMD EPYC, Intel Xeon).", "LDA single point with optical matrix elements, in VASP, 6 runs (192 atoms): 223 to 417 s each on 32 vCPUs (AMD EPYC, Intel Xeon)."]}